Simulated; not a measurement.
{"formula": "CrF3·9H2O", "space_group": "R3", "property": "relaxed structure and formation energy", "method": {"name": "r²SCAN+U+rVV10 (U = 1 eV on Cr)", "program": "dft", "known_error": "On molecular and organic crystals with hydrogen in our tests, none with a Hubbard U, it put 14 formation energies 0.1 eV per atom below their measured enthalpies, and made volumes 5% too small, on average. Its competing phases and elements may have used any of our builds. Put on one zero, their energies agreed within 0.13 meV per atom in nine of ten, but about one magnetic run in fifty ended in another state."}, "notes": ["A learned potential took the relaxation's first steps, and DFT finished it. No distortion of lower symmetry was looked for, except any that an order of spins or orbitals brings, so the crystal may be unstable against one.", "The hull is built from a list of measured and predicted phases of these elements, in the same method. Most of those were relaxed by a learned potential and then loosely by DFT, which in a few left the potential's cell as it was.", "The energies of the metals with a U, and of O₂, F₂ and Cl₂, each have a shift that is fitted to measured formation enthalpies.", "In our tests on fluorides of Cr and Co, the method favoured the metal's higher valence by about 0.2 eV per metal atom, which bears on the energy above the hull.", "The formation energy leaves out zero-point energy, which matters with so much hydrogen.", "A label such as O1 counts that element's sites, in the structure's order.", "The formation energy is relative to Cr's fitted energy, O₂'s fitted energy, H₂ molecules and F₂'s fitted energy.", "Our list of phases has no other structure of this formula, so none was compared.", "In our tests on oxides, the gap in r²SCAN with a U missed measured ones by 0.5 eV on average, and was about as often too wide as too narrow.", "r²SCAN+U+rVV10 can choose the wrong magnetic order, or give one to a crystal that really has none."], "caution": "Some of these results are doubtful; see the notes after them.", "structure": {"cell": {"a": 10.603, "c": 8.226}, "sites": [["Cr", "3a", 0, 0, 0], ["O", "9b", -0.0036, 0.1517, 0.1345], ["O", "9b", 0.1535, 0.1559, 0.868], ["O", "9b", 0.1852, 0.4285, 0.1001], ["H", "9b", 0.0451, 0.8551, 0.758], ["H", "9b", 0.0771, 0.4821, 0.7847], ["H", "9b", 0.1447, 0.4807, 0.162], ["H", "9b", 0.1484, 0.739, 0.5563], ["H", "9b", 0.1772, 0.7202, 0.1528], ["H", "9b", 0.1833, 0.0441, 0.2466], ["F", "9b", 0.0858, 0.5719, 0.2496]], "relaxed_in": "r²SCAN+U+rVV10 (U = 1 eV on Cr)", "before_relaxation": {"source": "a calculated one from the Materials Project", "space_group": "R3", "cell": {"a": 10.878, "c": 8.209}, "sites": [["Cr", "3a", 0, 0, 0], ["O", "9b", 0.0092, 0.1554, 0.1394], ["O", "9b", 0.1574, 0.1467, 0.8626], ["O", "9b", 0.1864, 0.4283, 0.1012], ["H", "9b", 0.0377, 0.8521, 0.7551], ["H", "9b", 0.0742, 0.4883, 0.7875], ["H", "9b", 0.1462, 0.4794, 0.1643], ["H", "9b", 0.1545, 0.7481, 0.5529], ["H", "9b", 0.1774, 0.7185, 0.1518], ["H", "9b", 0.1802, 0.0375, 0.2492], ["F", "9b", 0.0874, 0.5708, 0.2474]]}}, "values": {"formation_energy_eV_per_atom": -1.343, "energy_above_hull_meV_per_atom": 5, "band_gap_eV": 4.34, "gap_is_direct": true, "least_direct_gap_eV": 4.34, "density_g_per_cm3": 1.69, "volume_Å3_per_atom": 8.61, "magnetic_order": "ferromagnetic", "kind_of_order_is_decided_in_this_method": false, "net_moment_μB_per_formula_unit": 3.0, "dimensions_of_bonding": 0, "is_polar": true, "nearest_neighbours_Å": {"O–H": 0.99, "H–F": 1.53, "Cr–O": 1.97}, "neighbours": {"Cr": "6 O at 1.97 Å [CrO₆ octahedron]", "O1 and O2": "2 H at 1.00 Å (109 to 110° apart) and 1 Cr at 1.97 Å", "O3": "2 H at 0.99 Å (105° apart)", "H1, H3, H4 and H5": "1 O at 0.99 to 1.00 Å, facing 1 F at 1.53 to 1.59 Å (O–H···F 172 to 176°)", "H2 and H6": "1 O at 1.00 Å, facing 1 O at 1.61 to 1.63 Å (O–H···O 170 to 175°)", "F": "4 H at 1.53 to 1.59 Å"}, "lowest_mixture_of_other_formulas": [{"formula": "H2O", "space_group": "R-3", "share_of_atoms": 0.677, "formation_energy_eV_per_atom": -1.085, "structure_is_from": "the Materials Project"}, {"formula": "CrF3·2H2O", "space_group": "P2_1/c", "share_of_atoms": 0.323, "formation_energy_eV_per_atom": -1.9, "structure_is_by_analogy": true}], "energy_above_that_mixture_meV_per_atom": 5}, "notes_on_the_results": {"notes": ["The lowest orders that were compared lie within 1 meV per magnetic atom of each other, so in this method the crystal would order only below about 10 K, if at all, unless other pairs of spins couple more strongly.", "The strongest bonds, judged by their lengths, form separate CrO₆H₁₂ and H₂O groups and single F atoms, and the shortest contact between those is H–F at 1.53 Å. Between atoms other than H it is O–F at 2.53 Å.", "The relaxed crystal is itself among the listed phases, one from the Materials Project, and the Materials Project or the COD lists a sample in its space group.", "The magnetic order is undecided, since the lowest states are too close to rank with confidence.", "Occupations of the d shells' natural orbitals, out of 1 for each spin, with U = 1 eV on Cr: Cr, majority 0.98 × 3, 0.27 × 2 and minority 0.22 × 2, 0.08 × 2, 0.07.", "The band gap is direct, at the zone-boundary point k = (0.5, 0, 0.5). Both edges of the gap belong to the majority spin. The valence bands are as high at the zone-boundary point k = (0.5, 0.5, 0), to within 0.01 eV. Here k is in the reciprocal axes of the conventional cell."]}, "run_times": {"relaxation_and_ground_state": ["The learned potential PET-OMat, first guess at the structure, which DFT may not use (31 atoms): 16 s on 4 vCPUs (AMD EPYC).", "r²SCAN+U+rVV10 single point, 7 runs (spin-polarised): from 6 s (31 atoms, 3×3×3 k-mesh, light settings) to 12 s (62 atoms, 14 k-points, light settings) on 16 vCPUs (AMD EPYC), summing to 63 s.", "r²SCAN+U+rVV10 relaxation, 3 runs (spin-polarised): from 19 s (31 atoms, 160 k-points, 2 steps) to 75 s (62 atoms, 80 k-points, 2 steps) on 16 vCPUs (AMD EPYC), summing to 2.0 min.", "r²SCAN+U+rVV10 single point (31 atoms, 3×3×3 k-mesh, light settings): 26 s on 4 vCPUs (AMD EPYC).", "r²SCAN+U+rVV10 single point with band energies, 2 runs (31 atoms, 160 k-points, spin-polarised): 19 s (bands at 19 k-points) and 21 s (bands at 41 k-points) on 16 vCPUs (AMD EPYC).", "Together these used 62 vCPU-minutes."]}}